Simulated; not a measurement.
{"formula": "CdAs2", "space_group": "I4_122", "property": "self-trapping of a carrier as a small polaron", "of": {"carrier": "electron"}, "method": {"name": "r²SCAN+rVV10 supercell at one k-point, searched from several distortions in PBEsol, with the carrier's self-interaction avoided by taking its energy from an orbital of the distorted, neutral cell and its forces from a run with a twentieth of it", "program": "VASP 6.6.1, with our DFT code for the permittivities", "known_error": "In 34 cases in oxides and halides, of which only three were free holes, it agreed with measurement on whether a carrier traps itself."}, "notes": ["A starting distortion around a single atom was calculated for Cd, and for no other element."], "caution": "The crystal's structure or ground state is in some doubt; see the notes after the results.", "values": {"trapping_energy_eV": 0.0}, "structure": {"cell": {"a": 7.981, "c": 4.691}, "sites": [["Cd", "4a", 0, 0, 0], ["As", "8f", 0.4396, 0.25, 0.125]], "relaxed_in": "r²SCAN+rVV10", "starting_structure": "a calculated one from the Materials Project"}, "ground_state": {"method": "r²SCAN+rVV10", "program": "our DFT code", "energy_above_hull_meV_per_atom": 0, "magnetic_order": "none"}, "notes_on_the_results": {"notes": ["The supercell has 48 atoms, and its images lie 11.3 Å apart. In that cell, at one mean-value k-point, away from Γ, VASP relaxed two starting distortions with PBEsol, in which none bound the electron, and then the likeliest of them with r²SCAN+rVV10. In r²SCAN+rVV10, at that k-point, the undistorted cell's lowest empty orbital is 54% on Cd and 46% on As, counting only what lies within spheres about the atoms, which would miss much of it if it is s-like.", "No self-trapped electron was found. From the likeliest starting structure it spread too far to count as localised in both functionals, even when the forces that it exerts on the atoms were artificially increased. So the trapping energy is given as 0. A large polaron, wider than the cell, isn't ruled out.", "The remaining notes are on the crystal's structure and ground state.", "At its size, the gap in r²SCAN+rVV10 is typically 20 to 40% too narrow, by our tests, and can be under half the real one."]}, "run_times": {"this_property": ["Our DFT code, r²SCAN single point, 2 runs (6 atoms): 3 s (81 k-points) and 14 s (256 k-points) on 4 vCPUs (AMD EPYC).", "Our DFT code, r²SCAN single point with band energies, 2 runs (6 atoms, 160 k-points): 12 s (bands at 6 k-points) and 20 s (bands at 84 k-points) on 4 vCPUs (AMD EPYC).", "Our DFT code, r²SCAN DFPT Γ-point phonons, permittivity and Born charges with their ground state (6 atoms, 160 k-points, 1,215-point k-mesh for the density and further k-points of its own for the field's response): 59 s on 16 vCPUs (AMD EPYC)."]}}